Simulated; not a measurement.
{"formula": "Y3SbS", "space_group": "Cmcm", "property": "Mössbauer parameters", "of": {"nucleus": "121Sb"}, "method": {"name": "r²SCAN+rVV10", "program": "dft", "known_error": "These runs use the DFT code's usual PAW data, as the ground state did."}, "notes": ["The parameters are for atoms at rest. Velocities are for the γ ray of 37.13 keV. The coupling is eQVzz, for the ground level's tabulated quadrupole moment Q of −543 mb (Stone, IAEA, INDC(NDS)-0833, 2021).", "The hyperfine field rests on the calculated magnetic order, leaves out its orbital and dipolar parts, and isn't given as a value. At Sb in Pd₂MnSb it was 15% too large (Phys. Rev. C 13, OSTI 7362589).", "Spin–orbit coupling is left out, which can move the gradients at and beside Sb. In our tests it moved some heavy elements' by next to nothing, and Bi's in Bi₂Se₃ by over half.", "The gradients are those of the magnetic state, whose order, uneven filling of the orbitals or slight distortion can give a site a gradient or an asymmetry that the structure's symmetry forbids."], "caution": "The crystal's structure or ground state is in some doubt; see the notes after the results.", "values": {"sites": {"Sb": {"isomer_shift_mm_per_s": 1.77, "quadrupole_coupling_mm_per_s": 4.62, "Vzz_1e21_V_per_m2": -10.5, "asymmetry": 0.29, "Vzz_axis": "along a", "contact_hyperfine_field_T": null}}}, "structure": {"cell": {"a": 4.118, "b": 12.507, "c": 9.932}, "sites": [["Y", "4c", 0, 0.0687, 0.25], ["Y", "8f", 0, 0.3626, 0.0533], ["Sb", "4c", 0, 0.7519, 0.25], ["S", "4a", 0, 0, 0]], "relaxed_in": "r²SCAN+rVV10", "starting_structure": "a guess, made by putting other elements into another crystal's structure, and relaxing or resizing it with learned potentials"}, "ground_state": {"method": "r²SCAN+rVV10", "program": "dft", "energy_above_hull_meV_per_atom": 0, "magnetic_order": "ferromagnetic", "kind_of_order_is_decided_in_this_method": false}, "notes_on_the_results": {"notes": ["At Sb the calculation gives a contact hyperfine field of +2.3 T, counted as positive along the crystal's net spin moment.", "By Löwdin's projections in the DFT code, Sb's valence shell holds 1.49 s and 3.90 p electrons, of which the p orbital along the axis of Vzz holds 1.33 electrons, and the two across it 1.29 each on average. These counts move charge from anions to cations, so they compare only between sites with like neighbours, and to about 0.03 electron. In our tests an imbalance of under 0.2 electron followed the gradient poorly. In a few test crystals an s electron was worth about −19 mm/s of shift, and a p electron +1.", "The isomer shift is against InSb, from the density at the nucleus by a straight line that is fitted to the measured shifts of 16 sites. How well it ranks similar crystals hasn't been tested.", "The remaining notes are on the crystal's structure and ground state.", "Learned potentials relaxed some other structures of this formula and put them higher, and DFT didn't calculate them, so one may still be lower.", "The magnetic order is undecided, since the lowest states are too close to rank with confidence. DFT often gives a metal weak moments that the real one lacks, so this one's may not be real."]}, "run_times": {"this_property": ["r²SCAN+rVV10 single point with electric field gradients (10 atoms, 1,680 k-points, spin-polarised): 2.9 min on 16 vCPUs (Intel Xeon).", "r²SCAN+rVV10 single point with electric field gradients on a coarser k-mesh as a check (10 atoms, 800 k-points, spin-polarised): 3.7 min on 16 vCPUs (Intel Xeon).", "r²SCAN+rVV10 single point (10 atoms, 400 k-points, spin-polarised): 84 s on 16 vCPUs (AMD EPYC).", "Together these used 2.1 vCPU-hours."]}}